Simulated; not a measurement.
{"formula": "BaAg2BiSb", "space_group": "P4/nmm", "property": "plasma frequency and Fermi velocity", "method": {"name": "r²SCAN+rVV10", "program": "The DFT code and BoltzTraP2 26.3.1", "known_error": "In our tests on 28 metals, its plasma frequencies missed the measured ones by 13% in the median and were mostly too high, most of all in the magnets Fe and FeSn, at 1.7 and 2.6 times the measured."}, "notes": ["BoltzTraP2 interpolated the bands from 495 irreducible k-points. The sums over the Fermi surface are at 300 K, without spin–orbit coupling. The plasma frequency is Drude's, unscreened. All electrons are taken to have one mean free path λ, which isn't calculated. Correlations that make electrons heavier are left out."], "values": {"plasma_frequency_eV": 4.18, "rms_fermi_velocity_1e5_m_per_s": 8.43, "resistivity_times_mean_free_path_1e-16_ohm_m2": 25.4, "lowest_plasma_frequency_eV": 1.34, "highest_plasma_frequency_eV": 5.03, "resistivity_times_mean_free_path_along_best_axis_1e-16_ohm_m2": 17.8, "resistivity_times_mean_free_path_along_worst_axis_1e-16_ohm_m2": 173}, "structure": {"origin_choice": 2, "cell": {"a": 4.825, "c": 11.917}, "sites": [["Ba", "2c", 0.25, 0.25, 0.2332], ["Ag", "2a", 0.75, 0.25, 0], ["Ag", "2c", 0.25, 0.25, 0.6448], ["Bi", "2b", 0.75, 0.25, 0.5], ["Sb", "2c", 0.25, 0.25, 0.8713]], "relaxed_in": "r²SCAN+rVV10", "starting_structure": "a calculated one from the Open Quantum Materials Database"}, "ground_state": {"method": "r²SCAN+rVV10", "program": "dft", "energy_above_hull_meV_per_atom": 0, "magnetic_order": "none"}, "notes_on_the_results": {"notes": ["The plasma frequency is 5.03 eV in the ab plane and 1.34 along c, with a root mean square of 4.18. On their own k-mesh, these sums have 0.26 states per eV and atom at the Fermi level.", "The resistivity times λ is 17.8 × 10⁻¹⁶ Ω m² in the ab plane and 173 along c, with a harmonic mean of 25.4."]}, "run_times": {"this_property": ["r²SCAN+rVV10 single point with band energies, 7 runs (10 atoms, 192 k-points): from 9 s (bands at 40 k-points) to 32 s (bands at 320 k-points) on 16 vCPUs (AMD EPYC), summing to 2.5 min.", "BoltzTraP2, band interpolation and Boltzmann transport, 4 runs (10 atoms, 6 bands): from 5 s (90 irreducible k-points) to 7 s (495 irreducible k-points) on 4 vCPUs (AMD EPYC), summing to 24 s.", "Together these used 42 vCPU-minutes."]}}